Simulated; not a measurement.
{"formula": "BaAuF6", "space_group": "P-1", "property": "Bader charges", "method": {"name": "r²SCAN, with Bader's analysis of the density", "program": "our DFT code", "known_error": "In our tests on over 100 crystals, our DFT code's and VASP's mean charges of an element differed by 0.01 e in the median, and by about 0.3 e at most, in perchlorates, where our DFT code's match a calculation with all the electrons."}, "notes": ["Sites are numbered by element in the order of the structure's list, and are given only where an element's atoms differ by 0.05 e or more.", "A Bader charge is not an oxidation state: in a salt it's usually smaller, and in an alloy it also counts how the atoms share the space.", "Our own script averages the atoms' charges, and gives any maximum of the density on a bond between two like atoms of a non-metal or metalloid to those atoms.", "The values leave out spin–orbit coupling.", "The remaining notes are on the crystal's structure and ground state.", "r²SCAN can choose the wrong magnetic order, or give one to a crystal that really has none."], "caution": "The crystal's structure or ground state is in some doubt; see the notes after the results.", "values": {"mean_charges_e": {"Ba": 1.78, "Au": 1.89, "F": -0.61}, "charges_of_unlike_sites_e": {"F1": -0.59, "F2": -0.59, "F3": -0.66}, "mean_basin_volumes_Å3": {"Ba": 23.1, "Au": 13.1, "F": 13.5}}, "structure": {"cell": {"a": 4.682, "b": 5.036, "c": 5.121, "alpha": 95.9, "beta": 98.36, "gamma": 98.04}, "sites": [["Ba", "1a", 0, 0, 0], ["Au", "1h", 0.5, 0.5, 0.5], ["F", "2i", 0.1544, 0.5599, 0.2688], ["F", "2i", 0.269, 0.1653, 0.5564], ["F", "2i", 0.4367, 0.7462, 0.851]], "relaxed_in": "r²SCAN", "starting_structure": "a calculated one from the Open Quantum Materials Database"}, "ground_state": {"method": "r²SCAN", "program": "our DFT code", "energy_above_hull_meV_per_atom": 22, "magnetic_order": "antiferromagnetic"}, "notes_on_the_results": {"notes": ["The remaining notes are on the crystal's structure and ground state.", "Without a U, the gap in r²SCAN of a compound with moments on an open d shell can be several times too narrow."]}, "run_times": {"this_property": ["Our DFT code, r²SCAN single point with Bader charges (16 atoms, 180 k-points, spin-polarised): 37 s on 16 vCPUs (AMD EPYC)."]}}